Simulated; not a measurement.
{"formula": "ZrTiMoPd", "space_group": "F-43m", "property": "Bader charges", "method": {"name": "r²SCAN, with Bader's analysis of the density", "program": "our DFT code", "known_error": "In our tests on over 100 crystals, our DFT code's and VASP's mean charges of an element differed by 0.01 e in the median, and by about 0.3 e at most, in perchlorates, where our DFT code's match a calculation with all the electrons."}, "notes": ["A Bader charge is not an oxidation state: in a salt it's usually smaller, and in an alloy it also counts how the atoms share the space.", "Our own script averages the atoms' charges, and gives any maximum of the density on a bond between two like atoms of a non-metal or metalloid to those atoms.", "Electrons between the atoms, as in an electride, count as an atom's unless the density has a maximum there."], "structure": {"cell": {"a": 6.463}, "sites": [["Zr", "4a", 0, 0, 0], ["Ti", "4b", 0.5, 0.5, 0.5], ["Mo", "4c", 0.25, 0.25, 0.25], ["Pd", "4d", 0.75, 0.75, 0.75]], "relaxed_in": "r²SCAN", "starting_structure": "a calculated one from the Alexandria database"}, "values": {"mean_charges_e": {"Zr": 1.35, "Ti": 1.27, "Mo": -1.07, "Pd": -1.54}, "mean_basin_volumes_Å3": {"Zr": 13.7, "Ti": 10.8, "Mo": 21.7, "Pd": 21.3}}, "ground_state": {"method": "r²SCAN", "program": "our DFT code", "energy_above_hull_meV_per_atom": 81, "magnetic_order": "none"}, "run_times": {"this_property": ["Our DFT code, r²SCAN single point with Bader charges (4 atoms, 15×15×15 k-mesh): 25 s on 4 vCPUs (Intel Xeon)."]}}